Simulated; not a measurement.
{"formula": "CeHIBr", "space_group": "P-3m1", "property": "relaxed structure and formation energy", "method": {"name": "r²SCAN+rVV10", "program": "our DFT code", "known_error": "On layered crystals in our tests, it missed measured formation enthalpies by 0.08 eV per atom and volumes by 1.9% on average. Its competing phases and elements may have used any of our builds. Put on one zero, their energies agreed within 0.13 meV per atom in nine of ten, but about one magnetic run in fifty ended in another state."}, "notes": ["A learned potential took the relaxation's first steps, and DFT finished it. No distortion of lower symmetry was looked for, except any that an order of spins or orbitals brings, so the crystal may be unstable against one.", "The values with spin–orbit coupling rest on a further run, with no atom moved and the spins started along c. All the others leave it out.", "The hull is built from a list of measured and predicted phases of these elements, in the same method. Most of those were relaxed by a learned potential and then loosely by DFT, which in a few left the potential's cell as it was.", "The formation energy leaves out zero-point energy, which matters with so much hydrogen.", "Our list of phases has no other structure of this formula, so none was compared.", "r²SCAN leaves the 4f electron of trivalent Ce at the Fermi level, which can make an insulator a metal. A partly filled 4f shell has several states in r²SCAN, and a calculation can end in one that is up to 0.1 eV per atom above the lowest.", "r²SCAN+rVV10 can choose the wrong magnetic order, or give one to a crystal that really has none.", "The moment on Ce is the spin alone, without the orbital moment, which opposes the spin and is usually larger."], "caution": "Some of these results are doubtful; see the notes after them.", "structure": {"cell": {"a": 4.101, "c": 14.719}, "sites": [["Ce", "2c", 0, 0, 0.2336], ["H", "2d", "1/3", "2/3", 0.2361], ["I", "2d", "1/3", "2/3", 0.6171], ["Br", "2d", "1/3", "2/3", 0.8958]], "relaxed_in": "r²SCAN+rVV10", "before_relaxation": {"source": "a calculated one from the Open Quantum Materials Database", "space_group": "P-3m1", "cell": {"a": 4.163, "c": 15.383}, "sites": [["Ce", "2c", 0, 0, 0.2389], ["H", "2d", "1/3", "2/3", 0.2422], ["I", "2d", "1/3", "2/3", 0.6177], ["Br", "2d", "1/3", "2/3", 0.8863]]}}, "values": {"formation_energy_eV_per_atom": -1.58, "energy_above_hull_meV_per_atom": 0, "cohesive_energy_eV_per_atom": 3.98, "band_gap_eV": 0.91, "density_g_per_cm3": 5.39, "volume_Å3_per_atom": 26.8, "magnetic_order": "ferromagnetic", "kind_of_order_is_decided_in_this_method": false, "net_moment_μB_per_formula_unit": 1.0, "formation_energy_with_spin_orbit_eV_per_atom": -1.571, "band_gap_with_spin_orbit_eV": 0.84, "dimensions_of_bonding": 2, "is_polar": false, "nearest_neighbours_Å": {"Ce–H": 2.37, "Ce–Br": 3.04, "H–I": 3.21}, "neighbours": {"Ce": "3 H at 2.37 Å, 3 Br at 3.04 Å and 3 I at 3.23 Å", "H": "3 Ce at 2.37 Å", "I": "3 H at 3.21 Å and 3 Ce at 3.23 Å", "Br": "3 Ce at 3.04 Å"}, "lowest_mixture_of_other_formulas": [{"formula": "CeHBr2", "space_group": "P6_3/mmc", "share_of_atoms": 0.5, "formation_energy_eV_per_atom": -1.742, "structure_is_by_analogy": true}, {"formula": "CeHI2", "space_group": "P6_3/mmc", "share_of_atoms": 0.5, "formation_energy_eV_per_atom": -1.418, "structure_is_from": "OQMD"}], "energy_above_that_mixture_meV_per_atom": 0}, "repeats": [{"of": "relaxation and ground state", "report": ["VASP relaxed CeHIBr again in r²SCAN+rVV10, from our DFT code's structure but with its own starting spins, with VASP's own PAW files and energies of the elements. Our DFT code's values are in brackets.", "It has space group P-3m1, with a = 4.089 Å (4.101 Å), c = 14.786 Å (14.719 Å), and no atom shifted by more than 0.007 Å within the cell.", "Formation energy: −1.547 eV per atom (−1.580).", "Volume: 26.77 Å³ per atom (26.80).", "Gap: 0.25 eV (0.91).", "Net moment: 1.00 μB per formula unit (1.00).", "Largest site moment: 0.93 μB (0.94).", "In r²SCAN the two codes' formation energies differed by 0.02 to 0.12 eV per atom in over a third of the compounds of Ce and U to Cm that were tested. The cause may lie in their PAW files, or in f electrons that settle in different orbitals, which neither code searches for.", "Magnetism: undecided, since the lowest states are too close to rank with confidence. One has opposed spins and no net moment, and the results here are for another, which is ferromagnetic, with a net moment of 1.00 μB per formula unit (μ₀M = 0.109 T). The moments within atomic spheres, whose radii are about 0.4 of each atom's shortest bond and so grow with it, are Ce 0.93 μB.", "This is the lowest state found from 12 collinear starts."], "run_times": {"this_calculation": ["The learned potential PET-OMat, finite-difference Hessian to precondition DFT's relaxation, 3 runs (8 atoms): 9 to 11 s each on 4 vCPUs (AMD EPYC), summing to 31 s."]}}], "notes_on_the_results": {"notes": ["Through its 3 H, 3 I and 3 Br, Ce shares faces with 6 Ce.", "The strongest bonds, judged by their lengths, form layers, and the shortest contact between those is Br–Br at 3.88 Å.", "The formation energy is relative to fcc Ce, H₂ molecules, solid I₂ and solid Br₂.", "The magnetic order is undecided, since the lowest states are too close to rank with confidence.", "Whether the band gap is direct is left open, since the calculated cell, of 32 atoms, is nearly 4 copies of a smaller one, whose bands it folds together.", "Beside the open 4f shell of trivalent Ce, the gap in r²SCAN+rVV10 usually opens at the 4f levels, and one of this size was typically a third of HSE06's in our tests."]}, "run_times": {"relaxation_and_ground_state": ["The learned potential PET-MAD, first guess at the structure, which DFT may not use (8 atoms): 15 s on 4 vCPUs (AMD EPYC).", "Our DFT code, r²SCAN+rVV10 single point, 6 runs (spin-polarised): from 71 s (8 atoms, 96 k-points, light settings) to 2.8 min (8 atoms, 72 k-points) on 4 vCPUs (Intel Xeon), summing to 10 min.", "Our DFT code, r²SCAN+rVV10 single point, 14 runs (spin-polarised): from 30 s (16 atoms, 48 k-points, light settings) to 19 min (32 atoms, 48 k-points) on 16 vCPUs, summing to 53 min.", "Our DFT code, r²SCAN+rVV10 relaxation, 4 runs (spin-polarised): from 1.8 min (8 atoms, 225 k-points, 9 steps) to 9.1 min (16 atoms, 40 k-points, 7 steps) on 16 vCPUs, summing to 16 min.", "Our DFT code, r²SCAN+rVV10 relaxation, 7 runs (spin-polarised): from 8.2 min (16 atoms, 144 k-points, 5 steps) to 37 min (32 atoms, 72 k-points, 2 steps) on 32 vCPUs, summing to 2.5 h.", "Our DFT code, r²SCAN+rVV10 single point (8 atoms, 98 k-points, light settings): 7 s on 4 vCPUs (Intel Xeon).", "Our DFT code, r²SCAN+rVV10 relaxation, with its SCF unconverged, 5 runs (spin-polarised): from 3.3 min (16 atoms, 144 k-points) to 22 min (32 atoms, 72 k-points) on 16 vCPUs, summing to 49 min.", "Our DFT code, r²SCAN+rVV10 single point with band energies, with its SCF unconverged, 3 runs (32 atoms, 72 k-points, spin-polarised): from 13 min to 34 min (both of those: bands at 83 k-points) on 16 vCPUs, summing to 60 min.", "Our DFT code, r²SCAN+rVV10 single point with band energies, 2 runs (32 atoms, 72 k-points, spin-polarised): 28 min (bands at 15 k-points) and 32 min (bands at 83 k-points) on 32 vCPUs (AMD EPYC).", "Our DFT code, r²SCAN+rVV10 single point with band energies (32 atoms, 18 k-points, bands at 18 k-points, spin-polarised): 13 min on 16 vCPUs (AMD EPYC).", "Our DFT code, r²SCAN+rVV10+SOC single point with band energies (32 atoms, 18 k-points, bands at 18 k-points): 2.5 h on 16 vCPUs (Intel Xeon).", "Together these used 204 vCPU-hours."]}}